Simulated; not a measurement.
{"formula": "MgZn3O4", "space_group": "Pmn2_1", "property": "infrared spectrum", "method": {"name": "r²SCAN, from the harmonic vibrations at Γ and the Born charges", "program": "dft", "known_error": "In our tests of r²SCAN on 200 measured infrared and Raman lines of 41 crystals, half of the frequencies were within 1.6% and nine in ten within 7%, soft ones worst, but no intensity was compared with a measurement."}, "notes": ["By symmetry, the optical modes are 10A2, seen in Raman spectra alone; and 13A1 + 9B1 + 13B2, seen in both Raman and infrared spectra.", "Only a few kinds of bond are examined in naming a mode's motion, so it may also stretch others.", "The lines are at their harmonic, transverse frequencies. Stability away from Γ wasn't calculated. Intensities are areas, averaged over directions and for a mole of the formula as it's written. A relative one has the largest as 100, and is null where symmetry forbids the line. Brackets give the direction of the field that is absorbed. Only the main shares of the kinetic energy are given.", "The remaining notes are on the crystal's structure and ground state.", "The gap of an oxide of Zn, Cd, In or tetravalent Sn in r²SCAN is often half the real one."], "caution": "Some of these results are doubtful; see the notes after them.", "structure": {"cell": {"a": 6.486, "b": 5.617, "c": 5.187}, "sites": [["Mg", "2a", 0, 0.1659, 0], ["Zn", "2a", 0, 0.8307, 0.4997], ["Zn", "4b", 0.2499, 0.3342, 0.5], ["O", "2a", 0, 0.1657, 0.6195], ["O", "2a", 0, 0.8339, 0.1175], ["O", "4b", 0.2487, 0.3326, 0.1178]], "relaxed_in": "r²SCAN", "starting_structure": "a calculated one from the Alexandria database"}, "values": {"infrared_active_lines": 35, "strongest_line_cm-1": 410, "its_intensity_km_per_mol": 1168, "total_intensity_km_per_mol": 3988, "highest_polar_longitudinal_frequency_cm-1": 630, "lines": [{"frequency_cm-1": 93, "symmetry": "A2", "relative_intensity": null, "raman_active": true, "kinetic_energy": "Zn 85%"}, {"frequency_cm-1": 103, "symmetry": "A1 (∥ c)", "relative_intensity": 0, "raman_active": true, "kinetic_energy": "Zn 82%"}, {"frequency_cm-1": 109, "symmetry": "A2", "relative_intensity": null, "raman_active": true, "kinetic_energy": "Zn 70%, O 18%"}, {"frequency_cm-1": 126, "symmetry": "A2", "relative_intensity": null, "raman_active": true, "kinetic_energy": "Zn 89%"}, {"frequency_cm-1": 128, "symmetry": "B2 (∥ b)", "relative_intensity": 0, "raman_active": true, "kinetic_energy": "Zn 90%"}, {"frequency_cm-1": 131, "symmetry": "B1 (∥ a)", "relative_intensity": 0, "raman_active": true, "kinetic_energy": "Zn 89%"}, {"frequency_cm-1": 148, "symmetry": "A1 (∥ c)", "relative_intensity": 0, "raman_active": true, "kinetic_energy": "Zn 74%"}, {"frequency_cm-1": 150, "symmetry": "B1 (∥ a)", "relative_intensity": 0, "raman_active": true, "kinetic_energy": "Zn 85%"}, {"frequency_cm-1": 161, "symmetry": "B2 (∥ b)", "relative_intensity": 0, "raman_active": true, "kinetic_energy": "Zn 60%, Mg 22%, O 17%"}, {"frequency_cm-1": 174, "symmetry": "A2", "relative_intensity": null, "raman_active": true, "kinetic_energy": "Zn 92%"}, {"frequency_cm-1": 180, "symmetry": "A1 (∥ c)", "relative_intensity": 0, "raman_active": true, "kinetic_energy": "Zn 84%"}, {"frequency_cm-1": 180, "symmetry": "B1 (∥ a)", "relative_intensity": 0, "raman_active": true, "kinetic_energy": "Zn 85%"}, {"frequency_cm-1": 195, "symmetry": "B2 (∥ b)", "relative_intensity": 0, "raman_active": true, "kinetic_energy": "Zn 85%"}, {"frequency_cm-1": 212, "symmetry": "A1 (∥ c)", "relative_intensity": 1, "raman_active": true, "kinetic_energy": "Zn 82%"}, {"frequency_cm-1": 217, "symmetry": "B2 (∥ b)", "relative_intensity": 0, "raman_active": true, "kinetic_energy": "Zn 91%"}, {"frequency_cm-1": 287, "symmetry": "A1 (∥ c)", "relative_intensity": 8, "raman_active": true, "kinetic_energy": "Mg 41%, Zn 39%, O 20%"}, {"frequency_cm-1": 293, "symmetry": "A2", "relative_intensity": null, "raman_active": true, "kinetic_energy": "Mg 45%, O 30%, Zn 25%"}, {"frequency_cm-1": 298, "symmetry": "B2 (∥ b)", "relative_intensity": 6, "raman_active": true, "kinetic_energy": "Mg 42%, Zn 32%, O 26%"}, {"frequency_cm-1": 306, "symmetry": "B1 (∥ a)", "relative_intensity": 5, "raman_active": true, "kinetic_energy": "Zn 41%, Mg 40%, O 19%"}, {"frequency_cm-1": 316, "symmetry": "A1 (∥ c)", "relative_intensity": 0, "raman_active": true, "kinetic_energy": "Zn 41%, Mg 40%, O 19%"}, {"frequency_cm-1": 321, "symmetry": "B2 (∥ b)", "relative_intensity": 0, "raman_active": true, "kinetic_energy": "Mg 42%, Zn 40%, O 18%"}, {"frequency_cm-1": 410, "symmetry": "A1 (∥ c)", "relative_intensity": 100, "raman_active": true, "kinetic_energy": "O 72%, Mg 20%", "motion": "stretches Zn–O"}, {"frequency_cm-1": 418, "symmetry": "B2 (∥ b)", "relative_intensity": 48, "raman_active": true, "kinetic_energy": "O 86%", "motion": "stretches Zn–O"}, {"frequency_cm-1": 423, "symmetry": "B1 (∥ a)", "relative_intensity": 85, "raman_active": true, "kinetic_energy": "O 80%", "motion": "stretches Zn–O"}, {"frequency_cm-1": 424, "symmetry": "A2", "relative_intensity": null, "raman_active": true, "kinetic_energy": "O 86%", "motion": "stretches Zn–O"}, {"frequency_cm-1": 430, "symmetry": "A2", "relative_intensity": null, "raman_active": true, "kinetic_energy": "O 89%", "motion": "stretches Zn–O"}, {"frequency_cm-1": 435, "symmetry": "A1 (∥ c)", "relative_intensity": 0, "raman_active": true, "kinetic_energy": "O 87%", "motion": "stretches Zn–O"}, {"frequency_cm-1": 449, "symmetry": "B2 (∥ b)", "relative_intensity": 42, "raman_active": true, "kinetic_energy": "O 80%", "motion": "stretches Zn–O"}, {"frequency_cm-1": 465, "symmetry": "B1 (∥ a)", "relative_intensity": 0, "raman_active": true, "kinetic_energy": "O 89%", "motion": "stretches Zn–O"}, {"frequency_cm-1": 475, "symmetry": "A2", "relative_intensity": null, "raman_active": true, "kinetic_energy": "O 86%", "motion": "stretches Zn–O"}, {"frequency_cm-1": 480, "symmetry": "A1 (∥ c)", "relative_intensity": 0, "raman_active": true, "kinetic_energy": "O 93%", "motion": "stretches Zn–O"}, {"frequency_cm-1": 480, "symmetry": "B2 (∥ b)", "relative_intensity": 0, "raman_active": true, "kinetic_energy": "O 73%, Mg 22%", "motion": "stretches Mg–O and Zn–O"}, {"frequency_cm-1": 485, "symmetry": "B1 (∥ a)", "relative_intensity": 0, "raman_active": true, "kinetic_energy": "O 94%", "motion": "stretches Zn–O"}, {"frequency_cm-1": 496, "symmetry": "A1 (∥ c)", "relative_intensity": 2, "raman_active": true, "kinetic_energy": "O 94%", "motion": "stretches Mg–O and Zn–O"}, {"frequency_cm-1": 511, "symmetry": "B2 (∥ b)", "relative_intensity": 8, "raman_active": true, "kinetic_energy": "O 85%", "motion": "stretches Zn–O"}, {"frequency_cm-1": 517, "symmetry": "B1 (∥ a)", "relative_intensity": 2, "raman_active": true, "kinetic_energy": "O 97%", "motion": "stretches Zn–O"}, {"frequency_cm-1": 523, "symmetry": "A2", "relative_intensity": null, "raman_active": true, "kinetic_energy": "O 82%", "motion": "stretches Zn–O and Mg–O"}, {"frequency_cm-1": 525, "symmetry": "A1 (∥ c)", "relative_intensity": 3, "raman_active": true, "kinetic_energy": "O 81%, Mg 18%", "motion": "stretches Mg–O and Zn–O"}, {"frequency_cm-1": 530, "symmetry": "B1 (∥ a)", "relative_intensity": 19, "raman_active": true, "kinetic_energy": "O 69%, Mg 30%", "motion": "stretches Mg–O"}, {"frequency_cm-1": 535, "symmetry": "B2 (∥ b)", "relative_intensity": 0, "raman_active": true, "kinetic_energy": "O 96%"}, {"frequency_cm-1": 538, "symmetry": "A1 (∥ c)", "relative_intensity": 0, "raman_active": true, "kinetic_energy": "O 73%, Mg 26%", "motion": "stretches Mg–O"}, {"frequency_cm-1": 550, "symmetry": "B2 (∥ b)", "relative_intensity": 0, "raman_active": true, "kinetic_energy": "O 90%", "motion": "stretches Zn–O"}, {"frequency_cm-1": 553, "symmetry": "A1 (∥ c)", "relative_intensity": 1, "raman_active": true, "kinetic_energy": "O 94%", "motion": "stretches Zn–O"}, {"frequency_cm-1": 564, "symmetry": "A2", "relative_intensity": null, "raman_active": true, "kinetic_energy": "O 78%, Mg 20%", "motion": "stretches Zn–O"}, {"frequency_cm-1": 570, "symmetry": "B2 (∥ b)", "relative_intensity": 6, "raman_active": true, "kinetic_energy": "O 80%, Mg 19%", "motion": "stretches Mg–O and Zn–O"}]}, "ground_state": {"method": "r²SCAN", "program": "dft", "energy_above_hull_meV_per_atom": 24, "magnetic_order": "none"}, "notes_on_the_results": {"notes": ["The second strongest line, at 423 cm⁻¹, is 85% as strong as the strongest, so a small error could make them change places.", "The Born charges, as means over directions and each element's atoms, are 1.91 for Mg, 2.05 for Zn and −2.01 for O."]}, "run_times": {"this_property": ["r²SCAN DFPT Γ-point phonons, permittivity and Born charges with their ground state (16 atoms, 96 k-points, further k-points of its own for the field's response): 77 s on 16 vCPUs (AMD EPYC)."]}}